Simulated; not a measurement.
{"formula": "CsDyZnTe3", "space_group": "Cmcm", "property": "the gap in a hybrid whose exact exchange follows the crystal's screening at every distance", "method": {"name": "a range-separated dielectric-dependent hybrid, starting from the crystal as relaxed in r²SCAN+rVV10", "program": "dft", "run_in": "DD-RSH-CAM", "in_general": "DD-RSH-CAM (Chen et al., 2018, Phys. Rev. Materials 2, 073803) has full exact exchange at short range, and at long range a share 1/ε∞, by r²SCAN. Elements beyond Ni bring spin–orbit coupling, except beside some lanthanides. Zero-point motion is omitted. On 37 semiconductors without O or Cu, at measured cells, its mean error was 0.16 eV, and plain HSE06's 0.22. Many oxides' gaps are 0.5 to 1 eV too wide. The DFT code gives the permittivity, the screening and the levels. Our own scripts fit the range, and find the band edges, taking levels between the k-mesh's points from a like hybrid of shorter range.", "caveats": ["Our PAW files hold the 4f electrons of Dy in the core, as those of a trivalent ion, so its 4f moments and levels are left out unless a method treats that shell by name."]}, "notes": ["The 4f electrons of Dy are held in the core, so this is the gap between the other bands, and any 4f level inside it is missed. The hybrid's stated error wasn't measured on such crystals.", "The DFT code can't include spin–orbit coupling with that core, and with Te present the coupling may narrow the gap, by anything from next to nothing to some tenths of an eV or more."], "structure": {"cell": {"a": 4.376, "b": 16.74, "c": 11.604}, "sites": [["Cs", "4c", 0, 0.2556, 0.25], ["Dy", "4a", 0, 0, 0], ["Zn", "4c", 0, 0.5402, 0.25], ["Te", "4c", 0, 0.9419, 0.25], ["Te", "8f", 0, 0.377, 0.557]], "relaxed_in": "r²SCAN+rVV10", "starting_structure": "a measured one from the Crystallography Open Database"}, "values": {"band_gap_by_DD-RSH-CAM_in_eV": 2.42, "excess_of_the_least_direct_gap_over_the_band_gap_by_DD-RSH-CAM_in_eV": 0.07, "electronic_permittivity_by_r²SCAN": 6.13, "inverse_range_of_the_screening_in_Å⁻¹": 1.15}, "notes_on_the_results": {"notes": ["The DFT code calculated the crystal as relaxed in r²SCAN+rVV10, with no atom moved, and made its orbitals self-consistent in the dielectric-dependent hybrid DD-RSH-CAM. Here its share of exact exchange falls from 100% at short range to 16.3% at long range, and the rest is PBE's. The share is half way down when two electrons are 0.41 Å apart.", "The share at long range is the inverse of the electronic permittivity, which by perturbation theory in r²SCAN is 6.13, the mean of the principal values 4.80, 6.79 and 6.80.", "The inverse range, μ = 1.15 Å⁻¹, is fitted to the screening, as calculated at 1802 wavevectors in the random-phase approximation on r²SCAN's bands.", "Band gap in DD-RSH-CAM, without spin–orbit coupling: 2.42 eV, indirect, from Γ to the zone-boundary point k = (0, 1, 0). The least direct gap is 2.49 eV, at Γ. Here k is in the reciprocal axes of the conventional cell."]}, "run_times": {"this_calculation": ["r²SCAN DFPT permittivity and Born charges with their ground state (12 atoms, 48 k-points, 768-point k-mesh for the field's response in a reduced basis): 4.0 min on 16 vCPUs (AMD EPYC).", "RPA@r²SCAN dielectric matrix at one q-point with its ground state (12 atoms, 3 k-points, 1,773 empty bands, 150 eV screening cutoff): 48 s on 16 vCPUs (AMD EPYC).", "DD-RSH-CAM single point (12 atoms, 24 k-points): 2.0 min on 16 vCPUs (Intel Xeon).", "DD-RSH-CAM's screened stand-in single point with band energies (12 atoms, 24 k-points, bands at 3 k-points): 3.1 min on 16 vCPUs (Intel Xeon).", "Together these used 2.7 vCPU-hours."]}}